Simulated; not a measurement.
{"material": "amorphous SiO₂/largely crystalline HfO₂ with an oxide layer of 50% Ca and 50% Pb", "family": "dipole layers between amorphous silica and largely crystalline hafnia", "design": {"dopant": "Ca", "codopant": "Pb", "share": 50}, "added_cations_1e14_per_cm2": {"Ca": 3.63, "Pb": 3.63}, "method": "Learned potentials made this structure. NEP89 quenched the two films, and PET-MAD relaxed them, and then, with every mass set to 25 u, melted the middle of the stack at 5000 K, held it at 3200 K for 4.5 ps, cooled it to 1400 K in 9 ps and then to 100 K, and relaxed it. r²SCAN at 500 eV (PAW, Γ point, dipole correction) then relaxed it for up to 12 steps, towards 0.12 eV/Å. Atoms tagged 0 stayed where the potentials put them, and those tagged 2 moved as one body. The undoped stacks' and crystalline oxides' values were calculated beforehand in the DFT code, with the same PAW files. A threshold shift is the vacuum step of a blank, which is the same stack with a layer of HfO₂, less this stack's.", "check_against_measurements": "This method missed its check: for six elements, differences between mean shifts were 0.32 V off, where 0.25 was allowed and predicting no change gives 0.44. That supports a large change's direction, and not its size. The other quantities are unchecked. No measured shift was compared for Ca. No measured shift was compared for Pb.", "limits": "There is no silicon channel, gate metal or fixed charge, and the layer was put at the interface by hand. The potentials have no explicit long-range electrostatics. PET-MAD's energies favour large dipoles more than r²SCAN's do, so it probably exaggerates differences between layers. The slab's free faces can set its gap. The melt's height is fixed by an assumed volume for each oxide, which the added thickness mostly repeats.", "note": "This is one small glass. Its step scatters from glass to glass by 0.6 to 1.2 V, depending on the layer, so only the mean of many is a prediction. A state's shares are as the DFT code divides it among the atoms, and another division would give other shares.", "zero_of_the_shifts": "The blank only adds HfO₂ to HfO₂, which should shift nothing, yet its vacuum step lies 0.26 ± 0.05 V from that of the stack with no layer, for an unknown cause. So the zero of these shifts is unsure by about that much, and those from the blank were mostly more negative than the measured ones.", "threshold_shift_of_all_cells_V": {"mean": -0.841, "standard_error": 0.073, "cells": 128, "mean_from_the_stack_with_no_layer": -0.576}, "r2SCAN": {"vacuum_step_hafnia_less_silica_eV": -1.359, "slab_gap_eV": 3.378, "highest_filled_state_shares": {"O": 0.7, "Si": 0.02, "Hf": 0.02, "Ca": 0.0, "Pb": 0.26}, "lowest_empty_state_shares": {"O": 0.45, "Si": 0.0, "Hf": 0.54, "Ca": 0.01, "Pb": 0.0}, "threshold_shift_V": -0.316, "largest_force_left_eV_per_angstrom": 0.073, "dopants": {"Ca": {"effective_coordination_number": 5.01, "oxygen_bond_angstrom": 2.345, "share_of_its_oxygens_on_Si": 0.37, "share_of_its_oxygens_on_Hf": 0.79}, "Pb": {"effective_coordination_number": 3.42, "oxygen_bond_angstrom": 2.343, "share_of_its_oxygens_on_Si": 0.75, "share_of_its_oxygens_on_Hf": 0.42}}, "Si_O_Si_bridges": 41, "oxygens_on_one_Si": 14, "O_O_bonds": 0}, "structure_from_the_learned_potentials": {"cell_angstrom": [10.5, 10.5, 29.0], "elements": "O O O Si O O O Si Si Si O O O O Si O O O O O O O O O O Si Si O O O Si Si O Si O O Si O O O Si Si Si O Si O O Si O O O O O O O O Si O Si O O Si Si O Si O Si Si O Si O O O Hf O O Hf O O Hf O O O Hf O O Hf Hf Hf O O Hf Hf O O O Hf Hf O O O O O O O Hf O Hf Hf Hf O O O O O O O Hf O O Hf O O Hf O Hf O O O Hf Hf O Hf O O O O O O O O Hf Hf O O Ca O Ca Pb O Ca Pb O Ca Pb O O Pb O O", "tags": "1001110110101101100000101001101011100010000010100111001000101100001101112212211111121222211122112122221221111212122211112211211111112121122221211111111111111111", "positions_angstrom": [[7.024, 0.551, 11.692], [8.244, 7.063, 5.083], [1.873, 1.411, 6.902], [3.355, 5.388, 10.928], [3.1, 4.277, 14.94], [2.329, 6.35, 10.118], [1.326, 9.439, 7.171], [6.282, 5.043, 10.56], [10.103, 2.607, 9.553], [7.905, 9.722, 8.378], [8.09, 2.695, 12.646], [9.821, 8.393, 6.361], [7.979, 8.517, 12.098], [3.437, 1.306, 11.302], [4.308, 3.884, 6.291], [1.271, 0.015, 11.808], [5.718, 3.51, 10.088], [9.495, 9.501, 8.708], [7.973, 9.884, 5.168], [5.726, 4.216, 5.568], [7.394, 2.097, 5.435], [3.8, 10.243, 7.396], [9.409, 0.486, 12.642], [7.485, 3.846, 7.485], [7.274, 5.623, 9.362], [7.238, 3.66, 5.872], [0.405, 1.994, 6.651], [1.03, 2.038, 10.165], [6.965, 5.046, 11.978], [1.698, 5.361, 7.638], [5.042, 9.137, 13.689], [2.68, 9.256, 8.019], [3.18, 3.938, 10.25], [2.111, 0.792, 10.608], [8.935, 1.794, 10.336], [7.784, 0.582, 7.498], [1.443, 4.853, 6.108], [3.001, 4.612, 5.597], [6.302, 2.634, 14.492], [8.394, 4.509, 5.093], [8.338, 4.94, 8.342], [3.43, 1.327, 7.292], [1.965, 6.646, 8.577], [0.536, 7.417, 8.634], [6.88, 9.405, 11.359], [4.382, 4.26, 7.895], [9.486, 4.158, 9.358], [0.031, 8.687, 7.764], [7.431, 8.528, 7.34], [2.315, 10.015, 9.49], [0.786, 4.128, 13.674], [5.886, 8.034, 14.549], [0.649, 3.451, 6.015], [0.347, 5.81, 5.304], [7.01, 9.493, 9.716], [4.195, 2.248, 6.204], [9.213, 5.822, 5.619], [9.158, 5.789, 7.246], [7.856, 2.946, 14.26], [9.852, 1.128, 5.771], [4.868, 5.902, 10.654], [0.425, 0.312, 13.178], [8.248, 0.815, 5.944], [3.086, 7.684, 7.959], [8.273, 8.459, 5.924], [10.147, 2.132, 8.047], [2.124, 5.012, 13.889], [4.307, 3.352, 9.252], [3.798, 1.894, 8.764], [8.41, 1.392, 11.787], [1.616, 6.466, 14.439], [5.41, 9.106, 12.049], [9.178, 1.006, 21.641], [5.255, 9.843, 22.342], [7.901, 5.036, 18.795], [3.981, 2.7, 23.54], [5.454, 6.163, 22.029], [9.257, 2.046, 18.381], [9.561, 7.88, 21.091], [8.415, 7.003, 19.236], [10.27, 5.627, 19.913], [3.683, 1.404, 15.742], [9.24, 7.078, 14.795], [2.874, 7.726, 23.286], [0.893, 1.442, 14.21], [1.086, 4.376, 21.846], [5.348, 2.63, 21.999], [7.808, 0.963, 23.177], [0.417, 6.372, 21.829], [3.441, 9.032, 13.899], [5.275, 2.439, 19.94], [4.168, 0.9, 19.446], [2.634, 4.379, 23.149], [3.435, 9.681, 23.734], [8.915, 3.695, 21.302], [7.278, 6.898, 20.976], [0.016, 2.574, 22.106], [8.903, 0.15, 18.019], [6.053, 8.111, 22.831], [6.903, 5.951, 23.527], [3.84, 4.283, 21.504], [6.368, 4.349, 21.622], [2.412, 10.264, 18.848], [8.768, 9.484, 23.14], [1.18, 8.321, 22.376], [1.02, 8.687, 18.385], [7.036, 7.368, 17.757], [3.315, 3.3, 16.688], [5.614, 1.312, 15.965], [8.029, 7.585, 22.701], [10.437, 10.182, 19.605], [9.177, 2.633, 23.659], [7.304, 10.417, 16.824], [1.503, 2.709, 23.712], [1.604, 6.134, 23.59], [1.158, 0.717, 22.171], [0.19, 10.407, 17.167], [3.888, 7.708, 19.536], [5.076, 9.441, 19.997], [1.929, 7.352, 19.639], [10.265, 9.813, 21.578], [3.908, 7.753, 21.628], [5.313, 3.051, 16.96], [0.225, 6.711, 15.987], [6.192, 0.02, 23.917], [6.22, 9.202, 18.155], [1.631, 8.131, 16.635], [0.618, 2.723, 19.991], [8.808, 2.011, 15.212], [1.084, 1.402, 18.502], [9.374, 3.902, 19.398], [4.936, 6.171, 19.957], [7.94, 4.277, 23.025], [0.52, 9.389, 13.969], [6.471, 0.902, 21.613], [0.115, 4.816, 16.489], [3.497, 4.863, 17.884], [6.702, 2.716, 23.508], [9.333, 6.009, 23.037], [3.858, 0.904, 21.663], [4.059, 5.991, 23.548], [0.011, 3.139, 15.259], [2.733, 1.099, 23.31], [2.903, 2.308, 18.694], [5.551, 0.101, 14.217], [2.126, 10.216, 15.513], [4.531, 8.091, 17.672], [5.678, 4.328, 18.853], [8.962, 5.715, 12.73], [1.26, 2.444, 16.77], [5.142, 1.738, 12.527], [1.856, 8.111, 12.621], [2.926, 5.348, 12.482], [2.374, 4.425, 19.719], [8.276, 9.04, 14.334], [5.098, 0.395, 17.799], [7.939, 9.307, 19.22], [5.416, 6.535, 16.178], [8.598, 4.358, 14.515], [9.894, 7.575, 17.89]]}, "structure_after_r2SCAN": {"cell_angstrom": [10.5, 10.5, 29.0], "elements": "O O O Si O O O Si Si Si O O O O Si O O O O O O O O O O Si Si O O O Si Si O Si O O Si O O O Si Si Si O Si O O Si O O O O O O O O Si O Si O O Si Si O Si O Si Si O Si O O O Hf O O Hf O O Hf O O O Hf O O Hf Hf Hf O O Hf Hf O O O Hf Hf O O O O O O O Hf O Hf Hf Hf O O O O O O O Hf O O Hf O O Hf O Hf O O O Hf Hf O Hf O O O O O O O O Hf Hf O O Ca O Ca Pb O Ca Pb O Ca Pb O O Pb O O", "tags": "1001110110101101100000101001101011100010000010100111001000101100001101112212211111121222211122112122221221111212122211112211211111112121122221211111111111111111", "positions_angstrom": [[6.976, 0.599, 11.587], [8.244, 7.063, 5.083], [1.873, 1.411, 6.902], [3.376, 5.432, 10.882], [2.99, 4.424, 14.84], [2.298, 6.348, 10.11], [1.326, 9.439, 7.171], [6.272, 5.108, 10.518], [10.117, 2.638, 9.536], [7.905, 9.722, 8.378], [7.972, 2.774, 12.485], [9.821, 8.393, 6.361], [7.934, 8.588, 12.056], [3.432, 1.327, 11.273], [4.308, 3.884, 6.291], [1.195, 0.107, 11.716], [5.726, 3.542, 10.095], [9.495, 9.501, 8.708], [7.973, 9.884, 5.168], [5.726, 4.216, 5.568], [7.394, 2.097, 5.435], [3.8, 10.243, 7.396], [9.337, 0.56, 12.618], [7.485, 3.846, 7.485], [7.276, 5.662, 9.329], [7.238, 3.66, 5.872], [0.405, 1.994, 6.651], [1.068, 2.127, 10.119], [6.922, 5.19, 11.946], [1.698, 5.361, 7.638], [5.024, 9.301, 13.602], [2.68, 9.256, 8.019], [3.206, 3.956, 10.263], [2.106, 0.848, 10.557], [8.963, 1.784, 10.286], [7.784, 0.582, 7.498], [1.443, 4.853, 6.108], [3.001, 4.612, 5.597], [6.232, 2.867, 14.345], [8.394, 4.509, 5.093], [8.338, 4.94, 8.342], [3.43, 1.327, 7.292], [1.965, 6.646, 8.577], [0.536, 7.417, 8.634], [6.827, 9.453, 11.304], [4.382, 4.26, 7.895], [9.481, 4.177, 9.356], [0.031, 8.687, 7.764], [7.431, 8.528, 7.34], [2.307, 10.043, 9.475], [0.747, 4.278, 13.46], [5.898, 8.253, 14.497], [0.649, 3.451, 6.015], [0.347, 5.81, 5.304], [6.971, 9.494, 9.673], [4.195, 2.248, 6.204], [9.213, 5.822, 5.619], [9.158, 5.789, 7.246], [7.793, 3.122, 14.09], [9.852, 1.128, 5.771], [4.862, 5.96, 10.528], [0.377, 0.41, 13.092], [8.248, 0.815, 5.944], [3.086, 7.684, 7.959], [8.273, 8.459, 5.924], [10.147, 2.132, 8.047], [2.07, 5.155, 13.755], [4.312, 3.356, 9.251], [3.798, 1.894, 8.764], [8.356, 1.438, 11.712], [1.548, 6.612, 14.271], [5.356, 9.152, 11.968], [9.055, 1.158, 21.401], [5.131, 9.995, 22.101], [7.78, 5.183, 18.559], [3.857, 2.852, 23.299], [5.33, 6.316, 21.789], [9.158, 2.189, 18.152], [9.444, 8.037, 20.848], [8.294, 7.142, 19.003], [10.133, 5.779, 19.678], [3.636, 1.585, 15.532], [9.184, 7.19, 14.604], [2.751, 7.878, 23.045], [0.841, 1.589, 14.062], [0.963, 4.528, 21.606], [5.224, 2.782, 21.759], [7.685, 1.116, 22.937], [0.293, 6.525, 21.589], [3.436, 9.165, 13.863], [5.163, 2.561, 19.704], [4.047, 1.028, 19.222], [2.511, 4.531, 22.908], [3.312, 9.833, 23.494], [8.789, 3.849, 21.057], [7.171, 7.039, 20.744], [-0.108, 2.726, 21.866], [8.804, 0.297, 17.794], [5.93, 8.264, 22.59], [6.779, 6.103, 23.286], [3.717, 4.436, 21.263], [6.245, 4.501, 21.382], [2.289, 10.406, 18.614], [8.645, 9.637, 22.899], [1.056, 8.473, 22.136], [0.905, 8.82, 18.188], [6.934, 7.511, 17.51], [3.237, 3.426, 16.545], [5.562, 1.495, 15.793], [7.906, 7.737, 22.46], [10.315, 10.337, 19.376], [9.053, 2.785, 23.418], [7.186, 10.599, 16.624], [1.38, 2.861, 23.471], [1.481, 6.287, 23.35], [1.035, 0.87, 21.93], [0.084, 10.542, 16.947], [3.773, 7.839, 19.296], [4.964, 9.576, 19.764], [1.81, 7.473, 19.431], [10.142, 9.966, 21.337], [3.784, 7.906, 21.387], [5.246, 3.206, 16.805], [0.154, 6.849, 15.818], [6.068, 0.172, 23.676], [6.102, 9.346, 17.916], [1.566, 8.26, 16.474], [0.494, 2.877, 19.77], [8.732, 2.178, 15.048], [0.962, 1.551, 18.289], [9.255, 4.055, 19.149], [4.855, 6.34, 19.722], [7.817, 4.429, 22.784], [0.526, 9.5, 13.884], [6.348, 1.054, 21.372], [0.044, 4.96, 16.313], [3.405, 5.017, 17.711], [6.578, 2.868, 23.267], [9.209, 6.162, 22.796], [3.734, 1.056, 21.423], [3.936, 6.144, 23.308], [-0.049, 3.291, 15.048], [2.61, 1.252, 23.069], [2.785, 2.451, 18.504], [5.54, 0.287, 14.04], [2.106, 10.364, 15.412], [4.426, 8.22, 17.439], [5.574, 4.477, 18.668], [8.954, 5.934, 12.547], [1.174, 2.595, 16.576], [5.16, 1.935, 12.387], [1.901, 8.265, 12.517], [3.01, 5.469, 12.441], [2.229, 4.582, 19.495], [8.24, 9.174, 14.268], [4.954, 0.52, 17.566], [7.815, 9.444, 18.983], [5.339, 6.644, 15.981], [8.607, 4.499, 14.286], [9.787, 7.717, 17.659]]}, "run_times": ["melt and quench of 2 cells with the learned potential PET-MAD, 64 runs (160 atoms): 2,418 to 5,605 s each on 4 vCPUs (AMD EPYC, Intel Xeon).", "r²SCAN relaxation, 128 runs (160 atoms): 101 to 1,026 s each on 16 vCPUs (AMD EPYC, Intel Xeon).", "HSE06 single point, 4 runs (160 atoms): 413 to 654 s each on 16 vCPUs (AMD EPYC)."]}